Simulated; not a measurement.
{"formula": "K3SrCm2O6", "space_group": "C2/m", "property": "altermagnetism and spin splitting", "method": {"name": "r²SCAN", "program": "dft", "known_error": "Its classing of a given order agreed with a second analysis for all 137 antiferromagnets in our tests, so it is as sure as the calculated order and structure."}, "notes": ["These values belong to the calculated collinear order, which may well not be the real one, and another order would have others.", "The values leave out spin–orbit coupling.", "The remaining notes are on the crystal's structure and ground state.", "Nearly all the compounds of Cm from which the hull is built are copies of like elements' compounds, so a missing competing phase is likelier than usual.", "A partly filled 5f shell has several states in r²SCAN, and a calculation can end in one that is up to 0.1 eV per atom above the lowest, with another gap and another ranking of the magnetic orders.", "The moments on curium are the spins alone, without the orbital moment, which opposes the spin and is usually as large or larger. The real moments on curium, and their order, may be quite different, or they may vanish.", "r²SCAN can choose the wrong magnetic order in a metal."], "caution": "The crystal's structure or ground state is in some doubt; see the notes after the results.", "values": {"is_altermagnet": false, "largest_spin_moment_within_a_sphere_μB": 6.03}, "structure": {"cell": {"a": 6.176, "b": 10.831, "c": 6.528, "beta": 107.82}, "sites": [["K", "2a", 0, 0, 0], ["K", "4g", 0, 0.3367, 0], ["Sr", "2d", 0, 0.5, 0.5], ["Cm", "4h", 0, 0.1654, 0.5], ["O", "4i", 0.2097, 0, 0.6949], ["O", "8j", 0.2506, 0.3221, 0.6927]], "relaxed_in": "r²SCAN", "starting_structure": "a guess, made by putting other elements into another crystal's structure, with its cell estimated from like compounds, by learned potentials and a fit to DFT's volumes"}, "ground_state": {"method": "r²SCAN", "program": "dft", "energy_above_hull_meV_per_atom": 0, "magnetic_order": "antiferromagnetic", "kind_of_order_is_decided_in_this_method": false}, "notes_on_the_results": {"notes": ["In the calculated order, spins are opposed in 1/3 of the Cm–Cm pairs at 3.59 Å. The real crystal's pattern can be another.", "It isn't an altermagnet, since a translation takes one spin's atoms to the other's, which makes the two spins' bands the same at every k-point. None of the orders that were searched is one.", "The remaining notes are on the crystal's structure and ground state.", "The magnetic order is undecided, since the lowest states are too close to rank with confidence.", "The ground state's Fermi level lies about 0.3 eV below a gap of about 2.8 eV, with 2 holes between them for every 24 atoms. r²SCAN puts the filled 5f levels of curium too high and the empty ones too low, which can close a gap. Such salts are usually insulators, so the real crystal may well have a gap.", "Spin–orbit coupling takes the ground state's density of states at the Fermi level from 0.24 to 0.44 per eV per atom."]}}